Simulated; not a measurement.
{"formula": "MnTe2O5", "space_group": "Pbcn", "property": "pair of antisites", "of": {"defect": "Mn and Te on each other's sites", "charge": 0}, "method": {"name": "r²SCAN+U (U = 1.7 eV on Mn) supercell, relaxed in a fixed cell", "program": "dft", "known_error": "It wasn't checked against measurement; in our tests larger cells changed it by up to 0.52 eV, and may change it by more where the two atoms aren't neighbours or leave their sites."}, "notes": ["Two nearby atoms of unlike elements, from among Mn and Te, were exchanged in an antiferromagnetic supercell of 128 atoms that repeats every 13.2 Å, and all atoms were relaxed in the fixed cell.", "Only the neutral defect was calculated, though in a crystal with a gap a charged one may cost less.", "The values leave out spin–orbit coupling.", "The remaining notes are on the crystal's structure and ground state.", "A real form can lie above another if it is made at high pressure or temperature. DFT can also misrank two forms, as r²SCAN puts rutile above anatase, and hcp Co above bcc.", "In our tests on oxides of divalent Mn or Ni, the gap in r²SCAN with a U was mostly too narrow, by up to 1.8 eV.", "r²SCAN+U can choose the wrong magnetic order, or give one to a crystal that really has none."], "caution": "Some of these results are doubtful; see the notes after them.", "structure": {"cell": {"a": 7.362, "b": 10.95, "c": 6.164}, "sites": [["Mn", "4c", 0, 0.0572, 0.25], ["Te", "8d", 0.1316, 0.3445, 0.0163], ["O", "4c", 0, 0.4347, 0.25], ["O", "8d", 0.1554, 0.0656, 0.5488], ["O", "8d", 0.1935, 0.2101, 0.1876]], "relaxed_in": "r²SCAN+U (U = 1.7 eV on Mn)", "starting_structure": "a measured one from the Crystallography Open Database"}, "values": {"energy_to_exchange_two_nearby_atoms_eV": 1.88}, "ground_state": {"method": "r²SCAN+U", "program": "dft", "energy_above_hull_meV_per_atom": 13, "magnetic_order": "antiferromagnetic"}, "notes_on_the_results": {"notes": ["The cheapest pair is Mn–Te (3.35 Å), whose exchange takes 1.88 eV.", "The mean distance to the atoms that were nearest to each site goes from 2.19 to 2.21 Å with Te on Mn's site (6 O, which end at 1.87 to 2.59 Å) and from 1.91 to 2.03 Å with Mn on Te's site (3 O). Those atoms are each site's nearest before the swap, and needn't be so afterwards. The distances that shorten by 0.4 Å or more, to under 3.6 Å, are 1 O–Te from 2.47 to 1.97 Å, 1 O–O from 3.35 to 2.95 Å and 1 O–O from 3.86 to 3.37 Å.", "The exchanged atoms' moments: Mn +4.0 μB, against +4.2 on its own site. Each is counted in a sphere whose size follows the atom's shortest bond, so part of a change can come from that. The crystal's gap in r²SCAN+U is 2.19 eV, and the swap leaves no level deep in it, and no free electrons or holes.", "With a U, electrons can settle in several states. Those beside the swap weren't fully searched, and no start moved an electron between atoms, so a lower state may have been missed.", "A learned potential (PET-OMat) gave DFT its first guesses, and found no other low minimum by pushing the atoms around this pair, leaving aside any in which it goes back. Also relaxed: Mn–Te (3.59 Å), 0.47 eV higher.", "The remaining notes are on the crystal's structure and ground state.", "Another structure of this formula, a measured one (COD 9009835) in space group P4_2/nbc, lies 10 meV per atom below the crystal."]}, "run_times": {"this_property": ["The learned potential PET-OMat, relaxations of a supercell with an antisite pair (128 atoms, 2 defect positions): 4.1 min on 16 vCPUs (AMD EPYC).", "r²SCAN+U relaxation in a fixed cell, 3 runs (128 atoms, 4 k-points, spin-polarised, 7 steps): 2.5 to 2.9 min each on 16 vCPUs (AMD EPYC), summing to 8.3 min.", "r²SCAN+U single point, 5 runs (spin-polarised): from 12 s (32 atoms, 16 k-points) to 2.0 min (128 atoms, 2×2×2 k-mesh) on 16 vCPUs (AMD EPYC), summing to 5.4 min.", "Together these used 4.7 vCPU-hours.", "Its runs, timed or not, include those on the perfect crystal."]}}